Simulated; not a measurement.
{"formula": "Ba3ScTi2O9", "space_group": "P-3m1", "property": "Bader charges", "method": {"name": "r²SCAN, with Bader's analysis of the density", "program": "our DFT code", "known_error": "In our tests on over 100 crystals, our DFT code's and VASP's mean charges of an element differed by 0.01 e in the median, and by about 0.3 e at most, in perchlorates, where our DFT code's match a calculation with all the electrons."}, "notes": ["A Bader charge is not an oxidation state: in a salt it's usually smaller, and in an alloy it also counts how the atoms share the space.", "Our own script averages the atoms' charges, and gives any maximum of the density on a bond between two like atoms of a non-metal or metalloid to those atoms.", "Electrons between the atoms, as in an electride, count as an atom's unless the density has a maximum there.", "The remaining notes are on the crystal's structure and ground state.", "r²SCAN can give a metal moments that are too large, or that the real one lacks, and can choose the wrong order."], "caution": "The crystal's structure or ground state is in some doubt; see the notes after the results.", "values": {"mean_charges_e": {"Ba": 1.58, "Sc": 2.09, "Ti": 2.32, "O": -1.27}, "mean_basin_volumes_Å3": {"Ba": 21.1, "Sc": 8.2, "Ti": 6.9, "O": 12.8}}, "structure": {"cell": {"a": 5.737, "c": 7.042}, "sites": [["Ba", "1a", 0, 0, 0], ["Ba", "2d", "1/3", "2/3", 0.3292], ["Sc", "1b", 0, 0, 0.5], ["Ti", "2d", "1/3", "2/3", 0.8257], ["O", "3e", 0.5, 0, 0], ["O", "6i", 0.1726, 0.8274, 0.6751]], "relaxed_in": "r²SCAN", "starting_structure": "a calculated one from the Alexandria database"}, "ground_state": {"method": "r²SCAN", "program": "our DFT code", "energy_above_hull_meV_per_atom": 26, "magnetic_order": "ferromagnetic", "kind_of_order_is_decided_in_this_method": false}, "notes_on_the_results": {"notes": ["The remaining notes are on the crystal's structure and ground state.", "The magnetic order is undecided, since the lowest states are too close to rank with confidence.", "The ground state's Fermi level lies about 0.2 eV below a gap of about 2.7 eV, with 1 hole between them for every 15 atoms. The crystal's carriers and moments are those of holes in its anions' p bands. A functional without exact exchange spreads such holes too far, and so can a hybrid on the same symmetric structure. A real crystal would probably trap them, on single anions or in bonds between two, and not be a magnetic metal."]}, "run_times": {"this_property": ["Our DFT code, r²SCAN single point with Bader charges (15 atoms, 486 k-points, spin-polarised): 25 s on 16 vCPUs (AMD EPYC)."]}}